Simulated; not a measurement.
{"formula": "AuTeO4", "space_group": "C2/m", "property": "band gap under pressure", "method": {"name": "r²SCAN, from cells of slightly less and more volume with the shape and atoms relaxed, at 0 K", "program": "dft", "known_error": "In our tests of r²SCAN on nine mostly stiff crystals without moments, the gap's dE/d ln V was on average 1.0 eV from the measured one and its dE/dP 7 meV per GPa, though a soft crystal's error per GPa can be many times that."}, "notes": ["The slopes leave out spin–orbit coupling, which can change them."], "caution": "The crystal's structure or ground state is in some doubt; see the notes after the results.", "values": {"gap_slope_with_pressure_meV_per_GPa": 39.3, "gap_slope_with_log_volume_eV": -4.12, "least_direct_gap_slope_with_log_volume_eV": -3.95, "hydrostatic_bulk_modulus_GPa": 105}, "structure": {"cell": {"a": 7.222, "b": 11.765, "c": 4.743, "beta": 130.03}, "sites": [["Au", "2a", 0, 0, 0], ["Au", "2b", 0, 0.5, 0], ["Te", "4f", 0.25, 0.25, 0.5], ["O", "4g", 0, 0.1772, 0], ["O", "4h", 0, 0.3129, 0.5], ["O", "8j", 0.2467, 0.1169, 0.7145]], "relaxed_in": "r²SCAN", "starting_structure": "a guess, made by putting other elements into another crystal's structure, and relaxing or resizing it with learned potentials"}, "ground_state": {"method": "r²SCAN", "program": "dft", "energy_above_hull_meV_per_atom": 61, "band_gap_eV": 0.72, "band_gap_with_spin_orbit_eV": 0.65, "magnetic_order": "none"}, "notes_on_the_results": {"notes": ["With 2% less and more volume (steps of 0.02 in ln V), and the shape and atoms relaxed, the pressure changes by +2.19 and −1.99 GPa, which is a bulk modulus of 105 GPa. Each 1% of volume changes a by 0.40%, b by 0.26% and c by 0.53%, and the angles too.", "The r²SCAN gap changes by +83 meV when squeezed and by −82 meV when stretched, so dE/d ln V is −4.12 eV and dE/dP is 39.3 meV per GPa.", "The least direct gap changes by +79 meV when squeezed and by −79 meV when stretched, so its dE/d ln V is −3.95 eV and its dE/dP is 37.8 meV per GPa.", "The remaining notes are on the crystal's structure and ground state.", "The crystal's relaxation began in space group P2_1/c with 24 atoms in the primitive cell, and ended within 0.03 Å of the higher symmetry of space group C2/m.", "In our tests on compounds of Rh, Ir, Pd, Pt or Au with oxygen or a halogen, so narrow a gap in r²SCAN was typically 45 to 65% narrower than HSE06's, which may itself be too wide."]}, "run_times": {"this_property": ["r²SCAN relaxation in a fixed cell, 7 runs (12 atoms, 240 k-points): from 8 s (1 step) to 14 s (4 steps) on 16 vCPUs (AMD EPYC), summing to 79 s.", "r²SCAN single point with band energies (12 atoms, 147 k-points, bands at 72 k-points): 26 s on 4 vCPUs (Intel Xeon).", "r²SCAN single point with band energies, 2 runs (12 atoms, 147 k-points, bands at 72 k-points): 6 to 8 s each on 16 vCPUs.", "Together these used 27 vCPU-minutes."]}}